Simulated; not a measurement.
{"formula": "FeAlSi2", "space_group": "Cmcm", "property": "electron–phonon coupling and superconductivity", "method": {"name": "An attempt at harmonic phonons and their coupling to the electrons by linear response in r²SCAN, without spin–orbit coupling, and then at the isotropic Eliashberg equations, with an assumed μ* of 0.13, the conventional value (arXiv:cond-mat/9604124), which we take at the phonons' root mean square energy", "program": "dft", "known_error": "In our tests, several metals that have been made had an imaginary phonon in PBEsol, and of the 48 that didn't, three had one in r²SCAN."}, "notes": ["The DFT code relaxed the crystal again in r²SCAN, where its volume is the same. Linear response gave its harmonic phonons and their coupling to the electrons, on a mesh that stands for a supercell 16 Å wide. The electrons' smearing of 0.4 eV, with which the phonons were calculated, can hide a weak charge-density wave. For the sums over the Fermi surface, the phonons and their coupling were interpolated onto a much denser mesh.", "The remaining notes are on the crystal's structure and ground state.", "r²SCAN puts the magnetic metals Cr, Fe and Co too low in energy beside many of their compounds, so one that has been made can seem unstable, most of all where that element is among its competing phases."], "caution": "Some of these results are doubtful; see the notes after them.", "structure": {"cell": {"a": 3.487, "b": 8.326, "c": 7.06}, "sites": [["Fe", "4c", 0, 0.2199, 0.25], ["Al", "4c", 0, 0.937, 0.25], ["Si", "8f", 0, 0.3534, 0.5445]], "relaxed_in": "r²SCAN", "starting_structure": "a calculated one from the Alexandria database"}, "values": {"electron_phonon_coupling_lambda": null, "superconducting_temperature_K": null}, "ground_state": {"method": "r²SCAN", "program": "dft", "energy_above_hull_meV_per_atom": 66, "magnetic_order": "none"}, "notes_on_the_results": {"notes": ["No value is given. In r²SCAN it has an imaginary harmonic phonon, of 2.8i meV at q = (0.44, 0, 0) in the reciprocal axes of the cell that is given, but the energy's curvature along that mode is only −0.07 eV/Å². That is small enough to be an error of the meshes or the functional. In that phonon, Si has 55% of the atoms' mean square displacement, Fe 32% and Al 13%. That displacement is 42% along a, 36% along c and 23% along b. Of the mean square motion between Si and its nearest neighbours (Fe and Si), 4% is along the bonds and the rest across them. There were 3 runs, in which the phonons' mesh, the k-points and the Fermi surface's mesh stood for supercells of the following widths. At 14, 28 and 85 Å, some phonons came out imaginary between the calculated wavevectors, and λ was 0.75. At 16, 33 and 98 Å, some phonons came out imaginary between the calculated wavevectors, and λ was 0.83. At 20, 40 and 94 Å, a calculated phonon was imaginary, at 2.8i meV. No larger mesh was tried, by our limits on a calculation's memory and time. The last run that gave numbers is the one at 16, 33 and 98 Å.", "The run's numbers follow all the same. They may be far off.", "Coupling: λ = 0.83, with 0.38 states per eV per atom at r²SCAN's Fermi level. The phonons that couple have a logarithmic mean of 15.7 meV and a root mean square of 23.4 meV, so λ⟨ω²⟩ = 452 meV². That product goes inversely as the mass of the atoms that move, so it weighs light atoms most, and compares the strength of scattering only between crystals of like masses. The highest phonon is 53.1 meV.", "Phonons under 14.1 meV give half of λ. By wavevector, the 24% of the zone that couples most strongly gives half. The three lowest of the 24 branches give 64%. By the atoms that move, Fe gives 0.33, Al gives 0.16 and Si gives 0.34.", "Transition: the isotropic Eliashberg equations give 6.7 K with an assumed repulsion of μ* = 0.13 at the phonons' root mean square energy, 8.5 K with 0.10 and 5.1 K with 0.16. McMillan's formula gives 7.4 K, and Allen and Dynes's 7.8 K.", "The anisotropic equations, which let the gap vary over the Fermi surface as it can in a clean crystal, and follow the density of states away from the Fermi level, give 8.0 K. At a quarter of that temperature, the middle 90% of the states at the Fermi level have gaps of 0.59 to 1.71 meV, a spread of 100% of their mean.", "The coupling makes the electrons 1 + λ = 1.83 times as heavy, and with that their heat capacity over the temperature is γ = 6.49 mJ/(mol K²) per formula unit. The bands alone give a plasma energy of E = 3.9 eV and a Fermi speed of v = 0.44 × 10⁶ m/s, in the mean over directions. Without defects, the London penetration depth is then ħc√(1 + λ)/E = 68 nm. Mitrović's fit gives a superconducting gap of Δ = 1.06 meV for the isotropic transition, and so a coherence length of ħv/(πΔ(1 + λ)) = 48.3 nm.", "With an eighth of the points on the mesh for the Fermi surface, λ comes out within 1%, and the transition within 0.1 K. The full mesh's density of states is within 3% of the converged one. These numbers are from the run at 16, 33 and 98 Å. At q = (0.5, 0.5, 0.5) in the reciprocal axes of the cell that is given, where a distortion would double the primitive cell, the phonons are merely interpolated, so an instability there could be missed. The usual correction of the interpolated phonons, from a finer mesh of k-points, couldn't be had, so they are interpolated plainly, which can put λ a fifth or more off."]}, "run_times": {"this_property": ["r²SCAN single point, 2 runs (8 atoms): 5 s (120 k-points) and 13 s (800 k-points) on 4 vCPUs.", "r²SCAN relaxation (8 atoms, 432 k-points, 2 steps): 5 s on 16 vCPUs (AMD EPYC).", "r²SCAN DFPT electron–phonon coupling with its ground state, Boltzmann resistivity and Eliashberg equations, 2 runs (8 atoms): 29 min (192 k-points, 24-point q-mesh, 5,184-point fine k- and q-mesh) and 37 min (320 k-points, 40-point q-mesh, 8,640-point fine k- and q-mesh) on 60 vCPUs (Intel Xeon).", "r²SCAN DFPT electron–phonon coupling with its ground state, Boltzmann resistivity and Eliashberg equations, stopped early after an imaginary phonon (8 atoms, 648 k-points, 81-point q-mesh): 6.1 min on 60 vCPUs (Intel Xeon).", "Together these used 73 vCPU-hours."]}}